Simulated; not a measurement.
{"material": "amorphous Sn₅₂Ga₂₄Zn₂₄ oxide", "family": "amorphous oxide semiconductors", "design": {"base": "Sn", "second": "Ga", "second_percent": 24, "third": "Zn", "third_percent": 24, "fourth": null, "fourth_percent": 0}, "nominal_atomic_percent": {"Ga": 9.09, "O": 62.12, "Sn": 19.7, "Zn": 9.09}, "method": "The learned potential PET-MAD-S 1.6 cooled 6 melts of about 100 atoms (starting temperature 3000 to 3800 K) at 67 to 83 K/ps, with its pressure corrected to DFT's, to 45% of their starting temperature, and then to 300 K in a few ps. r²SCAN+rVV10 then relaxed each glass's atoms and volume at 0 K. Springs kept the hot anions from pairing. So fast a quench leaves more disorder than a real glass has, and the composition may really crystallise or unmix. VASP then calculated the cells in r²SCAN+rVV10 at one k-point, without spin. A cell counts as relaxed if no force is over 0.15 eV/Å. A learned potential proposes how the ions follow a strain or a field, and directions in which it slides are pinned. That can leave one cell's modulus a fifth too high. The moduli are Voigt's averages, an upper bound. Neighbours are counted within 1.32 times the cation's usual distance to its three nearest anions, and their means are over the cations. The mean bond length averages each kind of bond's median. The formation energy is from the elements' crystals and molecules, whose runs had their own cutoff and k-meshes, with no correction. The electrons' responses are plain r²SCAN's. ε∞ is from our DFT code, by perturbation theory on a 3×3×3 mesh, with the cells as VASP had relaxed them. The ions' part of κ is VASP's, with Born charges from a finite field at one k-point. The spectrum is VASP's, of independent electrons on a 3×3×3 mesh, with the empty bands raised by HSE06's shift. Tauc's line is fitted where α is 30,000 to 200,000 per cm, and no gap is given where it ends well below the cells' lowest transitions. The index is at 633 nm, from our DFT code's ε∞, with that spectrum's dispersion.", "check_against_measurements": {"summary": "Against measurements on dense films and bulk glasses of oxides and oxynitrides, this method's mean error, and its root-mean-square error in a change, were: density 1% low and 5% (45 cases); Young's modulus 18% low and 21% (29 cases); index 1% high and 3% (34 cases); dielectric constant κ 3% low and 37% (76 cases); Tauc gap 13% low and 23% (31 cases, and 1 with no value). Over amorphous materials of all sorts, they were 1% high and 2% for 50 bond lengths, and 1% high and 13% for 53 coordination numbers. No formation energy or thermal conductivity was compared. Those cases had ε∞ from VASP's finite field at one k-point, so the index and κ with our DFT code's ε∞ haven't been compared with measurements.", "properties": {"density": {"bar": "met", "least_change_taken_as_resolved": "12%"}, "Young's modulus": {"bar": "missed, with an error in a change of 21% (23% among films), against a bar of 11% and 64% for predicting no change", "least_change_taken_as_resolved": "26%"}, "refractive index": {"bar": "missed, with an error in a change of 4.1% among films, against a bar of 3.5% and 19% for predicting no change", "least_change_taken_as_resolved": "7%"}, "dielectric constant κ": {"bar": "missed, with an error in a change of 37% (45% among films), against a bar of 15% and 90% for predicting no change", "least_change_taken_as_resolved": "57%"}, "mean bond length": {"bar": "missed, with an error in a change of 2.7% among films, against a bar of 2% and 22% for predicting no change", "least_change_taken_as_resolved": "4%"}, "mean coordination number": {"bar": "missed, with an error in a change of 13% (15% among films), against a bar of 10% and 69% for predicting no change", "least_change_taken_as_resolved": "17%"}}}, "density_g_per_cm3": {"mean": 6.163, "standard_error": 0.02, "cells": 6}, "youngs_modulus_gpa": {"mean": 122.949, "standard_error": 1.89, "cells": 6}, "refractive_index": {"mean": 2.08, "standard_error": 0.005, "cells": 4}, "static_dielectric_constant": {"mean": 13.577, "standard_error": 0.124, "cells": 4}, "mean_coordination": {"mean": 5.226, "standard_error": 0.027, "cells": 6}, "mean_bond_length_angstrom": {"mean": 2.022, "standard_error": 0.003, "cells": 6}, "formation_energy_ev_per_atom": {"mean": -1.775, "standard_error": 0.008, "cells": 6}, "reuss_lower_bound_on_youngs_modulus_gpa": 116.942, "neighbours": {"Ga": {"O": {"number": 4.685, "median_distance_angstrom": 1.905}}, "O": {"Ga": {"number": 0.682, "median_distance_angstrom": 1.905}, "Sn": {"number": 1.846, "median_distance_angstrom": 2.065}, "Zn": {"number": 0.655, "median_distance_angstrom": 2.022}}, "Sn": {"O": {"number": 5.805, "median_distance_angstrom": 2.065}}, "Zn": {"O": {"number": 4.5, "median_distance_angstrom": 2.022}}}, "notes_on_the_results": {"remarks": ["HSE06's highest filled and lowest empty levels at Γ, which may be a defect's, lie 2.23, 2.49, 2.55, 2.13 eV apart in the cells. It puts the six levels on each side of the gap 1.19 eV further apart, on average, than r²SCAN does.", "No Tauc gap is given, since the fitted line ends below the cells' lowest transitions.", "The cells' own indices are 2.081, 2.079, 2.069, 2.092, and those cells' mean density is 6.139 g/cm³."]}, "run_times": ["r²SCAN response to a field in our DFT code, 4 runs (98 to 103 atoms): 26 to 29 s each on one H100."]}